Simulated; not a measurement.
{"formula": "Ti6PdSn2", "space_group": "P-62m", "property": "a calculation that gave no result", "of": {"calculation": "magnetocrystalline anisotropy", "settings": {"functional": "r2SCAN", "self-consistent": false}}, "method": {"name": "magnetocrystalline anisotropy, for the crystal as relaxed in r²SCAN", "program": "dft"}, "notes": ["The remaining notes are on the crystal's structure and ground state.", "r²SCAN can give a metal moments that are too large, or that the real one lacks, and can choose the wrong order."], "caution": "The crystal's structure or ground state is in some doubt; see the notes after the results.", "structure": {"cell": {"a": 7.559, "c": 3.315}, "sites": [["Ti", "3f", 0.3918, 0, 0], ["Ti", "3g", 0.7427, 0, 0.5], ["Pd", "1a", 0, 0, 0], ["Sn", "2d", "1/3", "2/3", 0.5]], "relaxed_in": "r²SCAN", "starting_structure": "a calculated one from the Alexandria database"}, "ground_state": {"method": "r²SCAN", "program": "dft", "energy_above_hull_meV_per_atom": 63, "magnetic_order": "antiferromagnetic"}, "notes_on_the_results": {"notes": ["The anisotropy is not settled, since the spins' response to spin–orbit coupling could not be solved.", "The remaining notes are on the crystal's structure and ground state.", "In its magnetic order, a distortion strains the crystal by up to 0.2%, which is averaged out in the structure that is given."]}, "run_times": {"this_calculation": ["r²SCAN single point with force-theorem magnetic anisotropy, stopped by an error (18 atoms, 150 k-points, spin-polarised): 2.5 min on 16 vCPUs (AMD EPYC)."]}}